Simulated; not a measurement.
{"formula": "YPd2Pt3", "space_group": "P6/mmm", "property": "plasma frequency and Fermi velocity", "method": {"name": "r²SCAN", "program": "The DFT code and BoltzTraP2 26.3.1", "known_error": "In our tests on 28 metals, its plasma frequencies missed the measured ones by 13% in the median and were mostly too high, most of all in the magnets Fe and FeSn, at 1.7 and 2.6 times the measured."}, "notes": ["BoltzTraP2 interpolated the bands from 975 irreducible k-points. The sums over the Fermi surface are at 300 K, without spin–orbit coupling. The plasma frequency is Drude's, unscreened. All electrons are taken to have one mean free path λ, which isn't calculated. Correlations that make electrons heavier are left out."], "values": {"plasma_frequency_eV": 4.93, "rms_fermi_velocity_1e5_m_per_s": 4.75, "resistivity_times_mean_free_path_1e-16_ohm_m2": 10.5, "lowest_plasma_frequency_eV": 4.58, "highest_plasma_frequency_eV": 5.55, "resistivity_times_mean_free_path_along_best_axis_1e-16_ohm_m2": 7.52, "resistivity_times_mean_free_path_along_worst_axis_1e-16_ohm_m2": 13.2}, "structure": {"cell": {"a": 5.279, "c": 4.447}, "sites": [["Y", "1a", 0, 0, 0], ["Pd", "2c", "1/3", "2/3", 0], ["Pt", "3g", 0.5, 0, 0.5]], "relaxed_in": "r²SCAN", "starting_structure": "a calculated one from the Alexandria database"}, "ground_state": {"method": "r²SCAN", "program": "dft", "energy_above_hull_meV_per_atom": 37, "magnetic_order": "none"}, "notes_on_the_results": {"notes": ["The plasma frequency is 4.58 eV in the ab plane and 5.55 along c, with a root mean square of 4.93. On their own k-mesh, these sums have 0.74 states per eV and atom at the Fermi level.", "The resistivity times λ is 13.2 × 10⁻¹⁶ Ω m² in the ab plane and 7.52 along c, with a harmonic mean of 10.5."]}, "run_times": {"this_property": ["r²SCAN single point with band energies, 5 runs (6 atoms, 576 k-points): from 9 s (bands at 72 k-points) to 24 s (bands at 320 k-points) on 4 vCPUs (AMD EPYC), summing to 93 s.", "r²SCAN single point with band energies, 2 runs (6 atoms, 576 k-points): 10 s (bands at 396 k-points) and 11 s (bands at 975 k-points) on 16 vCPUs (AMD EPYC).", "BoltzTraP2, band interpolation and Boltzmann transport, 4 runs (6 atoms, 5 bands): from 9 s (72 irreducible k-points) to 15 s (975 irreducible k-points) on 4 vCPUs (AMD EPYC), summing to 43 s.", "Together these used 15 vCPU-minutes."]}}